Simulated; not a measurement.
{"step": "CH3CH2CHC* → CH3CHCHC* + H*", "face": "C54-TiSi₂(131)", "about": "Part of a network of reactions for the thermal atomic layer deposition of TiSi2 on itself. The slab was cut from the crystal at rev-vdW-DF2's lattice (a = 4.805, b = 8.267, c = 8.541 Å), and is 7.5 Å thick, with its lowest 50% of atoms held and Si and Ti outermost. In rev-vdW-DF2 its surface energy is 10% above that of the lowest face that was tried, (111), at chemical potentials midway between those of the film's equilibria with its two neighbouring solids. In rev-vdW-DF2's tests of this slab with Cl, CO and an adatom, a finer k-mesh than the energies' moved an energy of adsorption by up to 0.01 eV (0.8%), a wider cell (where the site was the same) by 0.008 eV (0.5%), and more held layers by 0.01 eV (0.7%), where the percentages are of those energies' mean size. By rev-vdW-DF2's static energies this ending would take up more Si even at the film's Si-poor limit, so a lone fragment here binds to a face that would probably be partly covered. The film is taken to be this form of the crystal, though it may grow in another, or be amorphous.", "method": "Plane-wave PAW DFT in our DFT code. rev-vdW-DF2 made the structures and vibrations, from starts that learned potentials proposed, and r²SCAN+rVV10, optB88-vdW and RPBE are single points on those structures. optB88-vdW is close kin to rev-vdW-DF2, so their agreement shows little, and RPBE has no dispersion, so it binds large fragments too weakly. A star marks what is adsorbed. Each fragment is alone in its cell on a clean face, where a film that grows is crowded and rough. Energies are electronic, with no zero-point energy unless they say so. The slab is Ti24Si48, with its lowest 36 atoms held, in a cell of 1.11 nm² by 25 Å, with a dipole correction. Its k-mesh is 2×2 shifted for structures and 3×3 shifted for energies, which are extrapolated from a Gaussian smearing of 0.2 eV. Each energy had a search for lower electronic states. rev-vdW-DF2's also tested for a magnet, and the other methods have spin only where it found one. Wavenumbers are with the slab held still, so by the reduced mass the stretch of a bond to one of its atoms is too low, by up to about half where that atom is much the lighter. Reactants and products are each at their lowest found, and apart, from runs that aren't among those timed here. Atoms count as bonded within 1.22 times the sum of their covalent radii plus 0.1 Å, and hollows of different stacking aren't told apart.", "search": "The learned potential PET-MAD began 18 scans and 40 guesses with the bonds half made, and refined the lowest, which it also tried at 24 other places. Another learned potential climbed from 32 copies of the lowest tops. DFT tried 3 of the lowest paths, and a lower one may exist. Moves between sites and conformers are taken to be faster than the step. One calculator jumped between all these structures, which is the likely cause of any warning on its trajectory's energy.", "known_errors": ["Against 15 barriers of small molecules on Ru, Rh, Ir and NiAl, derived from measurements (three are those of functionals that match molecular beams, one of them RPBE), the mean absolute error was 0.41 eV (46% of the mean size) in rev-vdW-DF2, 0.50 (55%) in r²SCAN+rVV10, 0.35 (39%) in optB88-vdW and 0.16 (18%) in RPBE. On average rev-vdW-DF2 put the 7 from the gas 0.56 eV (77%) too low, the 5 splittings on the surface 0.29 eV (31%) too low and the 3 recombinations 0.28 eV (22%) too high. In rev-vdW-DF2, 29 differences between them of over 0.2 eV (0.87 on average) were 58% off, and 86% had the right sign. So rev-vdW-DF2 missed our pass mark (0.2 eV and 25%, with differences under 50% off and 85% right in sign). RPBE met it. Trends between faces are barely tested. No measured case had a halogen, a precursor or a large ligand, or was on Mo or a silicide.", "A random 162 steps were searched again on PET-MAD alone, about three times as hard and from another seed. In rev-vdW-DF2 its top was over 0.1 eV lower (about 14% of a typical barrier) in 24, and that much higher in 11. Only 10 of the lower ones were converged saddles that lead to the products, and those were at most 0.5 eV lower.", "As a test of the program alone, VASP made r²SCAN+rVV10 single points on the same structures for 1099 steps of smaller fragments without spin. Its barriers differed from our DFT code's by a mean 0.004 eV (0.6% of their mean size), and by at most 0.03."], "outcome": "The top is a saddle that was converged on DFT's forces, with a negative curvature along its mode. DFT relaxations from its two sides gave the structures before and after it. Those could stop at 0.05 eV/Å, so either may be a shelf and no true minimum.", "top_above_the_reactants_eV": {"rev-vdW-DF2": 0.39, "r²SCAN+rVV10": 0.43, "optB88-vdW": 0.42, "RPBE": 0.39, "range": "0.04 eV, 10% of their mean size (0.04 eV without RPBE)"}, "reaction_energy_eV": {"rev-vdW-DF2": 0.0, "r²SCAN+rVV10": 0.09, "optB88-vdW": 0.05, "RPBE": 0.25, "range": "0.25 eV, of values near zero (0.09 eV without RPBE)", "signs": "too near zero to tell"}, "rates": {"about": "By transition-state theory, at kT/h over the highest in free energy of the top and the two sides, with no tunnelling, diffusion or count of equivalent paths. Where two fragments meet, a constant is per site, and is to be multiplied by both coverages. The adsorbate's atoms vibrate harmonically on a rigid slab, with imaginary modes and those under 50 cm⁻¹ raised to that, which understates the entropy of what is loosely bound.", "°C": [200, 300, 400], "forward": {"rev-vdW-DF2_zero_point_change_to_the_top_eV": -0.16, "rev-vdW-DF2_prefactor_over_the_top_at_300_°C_per_s": "1.1e+13", "log10_rate_constant_per_s": {"rev-vdW-DF2": [10.4, 11.0, 11.3], "r²SCAN+rVV10": [10.1, 10.7, 11.1], "optB88-vdW": [10.2, 10.7, 11.1], "RPBE": [10.5, 11.0, 11.4], "range": [0.4, 0.3, 0.3], "range_without_RPBE": [0.3, 0.3, 0.2]}}, "backward": {"rev-vdW-DF2_zero_point_change_to_the_top_eV": 0.0, "rev-vdW-DF2_prefactor_over_the_top_at_300_°C_per_s": "2.9e+13", "log10_rate_constant_per_s": {"rev-vdW-DF2": [9.2, 10.0, 10.6], "r²SCAN+rVV10": [9.8, 10.5, 11.0], "optB88-vdW": [9.4, 10.2, 10.7], "RPBE": [12.0, 12.3, 12.5], "range": [2.8, 2.3, 1.9], "range_without_RPBE": [0.6, 0.5, 0.4]}}}, "in_rev-vdW-DF2": {"apart": {"CH3CH2CHC*": "C to 2 Si and 1 Ti; C to 1 Ti; H to 1 Ti", "CH3CHCHC*": "C to 2 Si and 1 Ti; C to 1 Ti (×2); C to 2 Ti; H to 1 Ti", "H*": "H to 2 Ti"}, "along_the_path": {"before": {"eV_against_the_top_on_the_structures_mesh": -0.24, "parting_C4–H6_Å": 1.17, "bonded": "C to 1 Si and 2 Ti; C to 1 Ti (×2); H to 1 Ti"}, "top": {"eV_against_the_top_on_the_structures_mesh": 0.0, "parting_C4–H6_Å": 1.6, "bonded": "C to 1 Si and 2 Ti; C to 1 Ti (×2); H to 1 Si and 1 Ti"}, "after": {"eV_against_the_top_on_the_structures_mesh": -0.1, "parting_C4–H6_Å": 2.14, "bonded": "C to 1 Si and 2 Ti; C to 1 Ti (×2); H to 1 Si and 1 Ti"}}, "at_the_top": {"bonds_to_the_slab_Å": {"C1–Si(s)": [1.86], "C1–Ti(s)": [2.07, 2.21], "C2–Ti(s)": [2.28], "C4–Ti(s)": [2.41], "H6–Ti(s)": [1.85], "H6–Si(s)": [1.87]}, "own_bonds_Å": {"C1–C2": 1.42, "C2–C4": 1.43, "C4–C7": 1.51}, "bader_charge_e": -1.7, "bader_charges_e": {"C1": -1.31, "C2": -0.12, "C4": -0.13, "C7": 0.04}, "work_function_eV": {"clean": 4.38, "with_it": 4.11}, "d_band_centre_of_the_bonded_atoms_when_clean_eV": 1.09, "largest_move_of_a_slab_atom_Å": 0.23, "wavenumbers_cm-1": "804i 68 136 182 229 275 338 362 438 467 636 719 836 911 1015 1079 1106 1168 1229 1269 1365 1389 1435 1439 1463 2938 2957 2975 3000 3013", "structure_Å": "C1 0.00 0.00 1.01; C2 -0.42 0.89 2.03; H3 0.29 1.59 2.49; C4 -1.80 1.10 2.34; H5 -2.44 0.21 2.23; H6 -2.66 1.81 1.20; C7 -2.19 2.05 3.44; H8 -1.57 2.96 3.41; H9 -2.04 1.57 4.43; H10 -3.24 2.35 3.37; Ti(s) -0.34 -1.35 -0.53; Ti(s) -1.29 1.49 0.01; Si(s) 1.51 0.39 -0.01; Si(s) -3.87 2.65 0.03"}}, "run_times": ["a search for a fragment's poses with the learned potential PET-MAD (82 atoms): 528 s on 16 vCPUs (AMD EPYC).", "a search for a step's saddles with the learned potential PET-MAD (82 atoms): 1,111 s on 16 vCPUs (AMD EPYC).", "rev-vdW-DF2 search for a saddle and its ends in our DFT code, with the learned potential PET-MAD choosing the steps (82 atoms): 862 s on 16 vCPUs (Intel Xeon).", "rev-vdW-DF2 relaxation of a slab in our DFT code (72 atoms): 31 s on 16 vCPUs (AMD EPYC).", "rev-vdW-DF2 single point on a slab in our DFT code, with a search for lower electronic states, 3 runs (72 to 82 atoms): 14 to 435 s each on 16 vCPUs (AMD EPYC).", "r²SCAN+rVV10 single point on a slab in our DFT code, with a search for lower electronic states, 2 runs (72 to 82 atoms): 104 to 149 s each on 16 vCPUs (AMD EPYC, Intel Xeon).", "optB88-vdW single point on a slab in our DFT code, with a search for lower electronic states, 2 runs (72 to 82 atoms): 31 to 67 s each on 16 vCPUs (AMD EPYC, Intel Xeon).", "RPBE single point on a slab in our DFT code, with a search for lower electronic states, 2 runs (72 to 82 atoms): 27 to 40 s each on 16 vCPUs (AMD EPYC, Intel Xeon).", "searches for saddles and their ends with a learned potential, and not DFT (82 atoms): 21 s on one shared H100.", "rev-vdW-DF2 force constants of an adsorbate by finite differences in our DFT code, 2 runs (82 atoms): 798 to 1,276 s each on 16 vCPUs (Intel Xeon)."]}